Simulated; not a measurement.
{"formula": "Cs2CdO2", "space_group": "C2/m", "property": "Bader charges", "method": {"name": "r²SCAN+rVV10, with Bader's analysis of the density", "program": "our DFT code", "known_error": "In our tests on over 100 crystals, our DFT code's and VASP's mean charges of an element differed by 0.01 e in the median, and by about 0.3 e at most, in perchlorates, where our DFT code's match a calculation with all the electrons."}, "notes": ["A Bader charge is not an oxidation state: in a salt it's usually smaller, and in an alloy it also counts how the atoms share the space.", "Our own script averages the atoms' charges, and gives any maximum of the density on a bond between two like atoms of a non-metal or metalloid to those atoms.", "The remaining notes are on the crystal's structure and ground state.", "The gap of an oxide of Zn, Cd, In or tetravalent Sn in r²SCAN+rVV10 is often half the real one."], "structure": {"cell": {"a": 12.721, "b": 6.159, "c": 7.754, "beta": 120.31}, "sites": [["Cs", "4i", 0.0178, 0, 0.2565], ["Cs", "4i", 0.328, 0, 0.8966], ["Cd", "4i", 0.3582, 0, 0.3882], ["O", "4i", 0.1941, 0, 0.1364], ["O", "4i", 0.4881, 0, 0.6866]], "relaxed_in": "r²SCAN+rVV10", "starting_structure": "a calculated one from the Open Quantum Materials Database"}, "values": {"mean_charges_e": {"Cs": 0.79, "Cd": 0.94, "O": -1.26}, "mean_basin_volumes_Å3": {"Cs": 35.7, "Cd": 24.9, "O": 17.4}}, "ground_state": {"method": "r²SCAN+rVV10", "program": "our DFT code", "energy_above_hull_meV_per_atom": 37, "magnetic_order": "none"}, "notes_on_the_results": {"notes": ["The remaining notes are on the crystal's structure and ground state.", "The crystal lies 37 meV per atom above another structure of this formula, one built by analogy with a form of Rb₂CdO₂, in space group Pbcn."]}, "run_times": {"this_property": ["Our DFT code, r²SCAN+rVV10 single point with Bader charges (10 atoms, 144 k-points): 20 s on 4 vCPUs (AMD EPYC)."]}}